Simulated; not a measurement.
{"material": "ScAu2", "space_group": "I4/mmm (139)", "method": "Plane-wave PAW DFT in our DFT code, on a perfect, fully ordered crystal, which may really be disordered, or stable only at another pressure or temperature. The main method, r²SCAN, relaxed it at 0 K within its space group, and searched its primitive cell for a lower electronic or magnetic state. Its Fermi surface is in r²SCAN, PBEsol, LAK (the meta-GGA of Lebeda, Aschebrock and Kümmel), HSE06 and r²SCAN with spin–orbit coupling, all from that structure and any moments, with no further search. Spin–orbit coupling is left out unless it's named. The interpolated bands were cut into sheets at a row of energies, for a thermal mean at 295 K, and Chambers's formula was summed over the electrons' semiclassical orbits on them, without magnetic breakdown. Except in any section on phonons, the scattering isn't calculated. Every state is assumed to have either the same mean free path λ or the same relaxation time, whose size then cancels from the weak-field Hall coefficient.", "definitions": "The Hall tensor R is that of E = (R B) × J, and is negative for electrons. Its mean is a third of its trace. The Hall density is 1/|eR|, from that mean, and counts the carriers only for a single round pocket. ρλ is the resistivity times an equal path, and its mean is that of the mean conductivity. The Hall mobility is the size of the mean R over the mean resistivity, so in an anisotropic metal it mixes directions. It's left out where the anisotropy is extreme, or puts it above the mobility for every choice of axes. The ballistic conductance is per area of the named plane. x lies along a, y in the plane of a and b, and z at right angles to both.", "tests": "Our tests, as shares of a Hall tensor's largest component (or of 0.5e-10 m³/C, if that is more), for assumed scattering: in the main method, finer meshes and sheets moved about 4,000 metals' tensors at 0 K by a median 0.3%, about one in 100 by over 10%, and the worst by 56%. Our own sum over the triangles stands in for the orbits where the usual sheets failed, where ρλ differs over tenfold between directions, or where the tensors at 0 and 295 K lie very far apart. In PBEsol, VASP with BoltzTraP2 repeated 131 cells of up to 8 atoms within a median 2.5% for equal paths and 5% for equal times, though a tenth were over about 20% off, and the worst 73%. The finer settings moved the mean transverse magnetoresistance at 100 T nm by a median 0.3% of itself and up to 20%, where it's over 0.001%. HSE06's k-mesh is twice as coarse as the others', and neither it nor the phonons' meshes were tested.", "lab_check": "Our Hall coefficients missed their lab check, which was fixed beforehand for equal paths. In 15 nonmagnetic compounds at room temperature, two of them silicides and none an aluminide, the main method's differed from the measured ones by a median 59%, with one sign wrong, and 5 of 14 elements' signs were wrong too. For equal times the compounds' differed by 57%, with no sign wrong. With the phonons' own scattering they differed by 39%, with no sign wrong, in the 14 that gave a value. Most of the measurements are of films or were read off figures, and three doubtful ones were left out. Other studies of three of our worst misses, which we looked for only afterwards, differ from those used by up to tenfold and lie nearer to ours, so these figures may overstate our errors up to twofold.", "series": ["The Au–Sc system: Hall coefficients", "Crystals in I4/mmm with 2 Au and 1 X in the primitive cell: Hall coefficients", "Crystals in I4/mmm with 1 Sc and 2 X in the primitive cell: Hall coefficients"], "doubts": ["Some of these results are doubtful; see the notes after them."], "with_the_phonons'_scattering": {"method": "The linearised Boltzmann equation was solved at 295 K, at each functional's own 0 K lattice and without spin–orbit coupling, with harmonic phonons and their couplings from density-functional perturbation theory. It leaves out thermal expansion, anharmonicity, defects and all other scattering. The mean free path is ρλ over the resistivity, averaged over three axes.", "by_method": {"r²SCAN": {"Hall_coefficient_1e-10_m3_C": {"field along a": -1.69, "field along c": 2.88, "mean": -0.165}, "resistivity_uohm_cm": {"along a": 9.44, "along c": 11.1, "mean": 9.93}, "mean_free_path_nm": 16.3, "cell_lengths_A": [3.542, 3.542, 8.755]}, "PBEsol": {"Hall_coefficient_1e-10_m3_C": {"field along a": -1.62, "field along c": 2.77, "mean": -0.156}, "resistivity_uohm_cm": {"along a": 9.0, "along c": 10.7, "mean": 9.52}, "mean_free_path_nm": 16.7, "cell_lengths_A": [3.51, 3.51, 8.688]}, "RPBE": {"Hall_coefficient_1e-10_m3_C": {"field along a": -1.78, "field along c": 2.85, "mean": -0.24}, "resistivity_uohm_cm": {"along a": 10.5, "along c": 10.7, "mean": 10.6}, "mean_free_path_nm": 15.5, "cell_lengths_A": [3.604, 3.604, 8.9]}}, "the_resistivity's_lab_check": "This method missed its lab check. At room temperature the main method differed from the measured phonon-limited resistivities of 10 compounds by a factor of 1.6 on average (7 too low). Studies of one compound can differ by 70%. It differed from 16 less certain values, most of which include defects' resistance, by a factor of 1.9 on average (15 too low)."}, "Hall_coefficient_at_295_K_for_assumed_scattering_1e-10_m3_C": {"r²SCAN": {"equal_mean_free_paths": {"field along a": -1.2, "field along c": 3.17, "mean": 0.257}, "equal_relaxation_times": {"field along a": -3.5, "field along c": 1.55, "mean": -1.82}}, "PBEsol": {"equal_mean_free_paths": {"field along a": -1.27, "field along c": 3.17, "mean": 0.208}, "equal_relaxation_times": {"field along a": -3.34, "field along c": 1.55, "mean": -1.71}}, "LAK": {"equal_mean_free_paths": {"field along a": -1.28, "field along c": 3.18, "mean": 0.207}, "equal_relaxation_times": {"field along a": -3.46, "field along c": 1.52, "mean": -1.8}}, "HSE06": {"equal_mean_free_paths": {"field along a": -1.18, "field along c": 3.34, "mean": 0.329}, "equal_relaxation_times": {"field along a": -4.36, "field along c": 1.57, "mean": -2.38}}, "r²SCAN with spin–orbit coupling": {"equal_mean_free_paths": {"field along a": -1.09, "field along c": 3.19, "mean": 0.338}, "equal_relaxation_times": {"field along a": -3.37, "field along c": 1.68, "mean": -1.69}}}, "its_mean_for_equal_paths": {"sign": "All 5 methods with a value have it positive, though they share that assumption.", "range_across_methods_1e-10_m3_C": 0.131, "as_percent_of_their_mean_size": 49.0, "equal_times_give_the_opposite_sign_in": ["r²SCAN", "PBEsol", "LAK", "HSE06", "r²SCAN with spin–orbit coupling"]}, "by_band_in_r²SCAN_for_equal_paths": {"about": "The bands near the Fermi level, upwards in energy, but for those with next to no part. Two that a screw axis sticks together on a face of the zone count as one.", "bands": [{"percent_of_the_conductivity": 100.0, "part_of_the_mean_Hall_coefficient_1e-10_m3_C": 0.257}]}, "magnetoresistance": {"about": "The rise of the resistivity in a field, in % and to no finer than 0.001, for equal paths. It depends only on the field times the path. A mean is over fields and currents along x, y and z. These values have no lab check.", "transverse_mean": {"r²SCAN": {"100 T nm": 0.41, "1000 T nm": 18.0}, "PBEsol": {"100 T nm": 0.41, "1000 T nm": 18.0}, "LAK": {"100 T nm": 0.39, "1000 T nm": 18.0}, "HSE06": {"100 T nm": 0.45, "1000 T nm": 18.0}, "r²SCAN with spin–orbit coupling": {"100 T nm": 0.42, "1000 T nm": 19.0}}, "longitudinal_mean": {"r²SCAN": {"100 T nm": 0.23, "1000 T nm": 9.6}, "PBEsol": {"100 T nm": 0.23, "1000 T nm": 9.9}, "LAK": {"100 T nm": 0.22, "1000 T nm": 9.4}, "HSE06": {"100 T nm": 0.25, "1000 T nm": 9.5}, "r²SCAN with spin–orbit coupling": {"100 T nm": 0.24, "1000 T nm": 9.8}}, "in_r²SCAN_at_100_T_nm": {"field along x": {"current along x": 0.22, "current along y": 0.23, "current along z": 0.73}, "field along y": {"current along x": 0.23, "current along y": 0.22, "current along z": 0.73}, "field along z": {"current along x": 0.25, "current along y": 0.25, "current along z": 0.23}}}, "Fermi_surface": {"r²SCAN": {"rho_lambda_1e-16_ohm_m2": {"along a": 15.8, "along c": 17.2, "mean": 16.2}, "mean_speed_1e5_m_s": 7.06, "ballistic_conductance_1e15_S_m2": {"(001)": 0.415, "(100)": 0.446, "(110)": 0.487, "(101)": 0.458, "(111)": 0.479}}, "PBEsol": {"rho_lambda_1e-16_ohm_m2": {"along a": 15.8, "along c": 16.7, "mean": 16.1}, "mean_speed_1e5_m_s": 6.71, "ballistic_conductance_1e15_S_m2": {"(001)": 0.422, "(100)": 0.448, "(110)": 0.487, "(101)": 0.462, "(111)": 0.481}}, "LAK": {"rho_lambda_1e-16_ohm_m2": {"along a": 15.9, "along c": 16.4, "mean": 16.1}, "mean_speed_1e5_m_s": 7.1, "ballistic_conductance_1e15_S_m2": {"(001)": 0.43, "(100)": 0.447, "(110)": 0.487, "(101)": 0.461, "(111)": 0.48}}, "HSE06": {"rho_lambda_1e-16_ohm_m2": {"along a": 15.7, "along c": 20.0, "mean": 16.9}, "mean_speed_1e5_m_s": 8.2, "ballistic_conductance_1e15_S_m2": {"(001)": 0.371, "(100)": 0.436, "(110)": 0.488, "(101)": 0.445, "(111)": 0.477}}, "r²SCAN with spin–orbit coupling": {"rho_lambda_1e-16_ohm_m2": {"along a": 15.5, "along c": 19.4, "mean": 16.6}, "mean_speed_1e5_m_s": 6.83, "ballistic_conductance_1e15_S_m2": {"(001)": 0.378, "(100)": 0.445, "(110)": 0.491, "(101)": 0.452, "(111)": 0.48}}}, "at_0_K": {"Hall_coefficient_1e-10_m3_C": {"r²SCAN": {"equal_mean_free_paths": {"field along a": -1.2, "field along c": 3.17, "mean": 0.255}, "equal_relaxation_times": {"field along a": -3.45, "field along c": 1.55, "mean": -1.79}}}, "largest_change_of_a_component_with_finer_meshes_and_sheets_in_r²SCAN": {"equal_mean_free_paths": {"1e-10_m3_C": 0.001, "percent_of_the_largest_component": 0.0}, "equal_relaxation_times": {"1e-10_m3_C": 0.003, "percent_of_the_largest_component": 0.1}}}, "copper_calculated_likewise": {"Hall_coefficient_at_295_K_1e-10_m3_C": {"with_the_phonons'_scattering": {"r²SCAN": -0.399, "PBEsol": -0.389, "RPBE": -0.477}, "equal_mean_free_paths": {"r²SCAN": -0.357, "PBEsol": -0.358, "LAK": -0.35, "HSE06": -0.375}, "equal_relaxation_times": {"r²SCAN": -0.452, "PBEsol": -0.453, "LAK": -0.444, "HSE06": -0.472}}, "transverse_magnetoresistance_at_100_T_nm_percent": {"r²SCAN": 0.027, "PBEsol": 0.027, "LAK": 0.027, "HSE06": 0.028}}, "structure_in_r²SCAN": {"conventional_cell": {"lengths_A": [3.5423, 3.5423, 8.7552], "angles_deg": [90.0, 90.0, 90.0]}, "primitive_vectors_A": [[-1.7711, 1.7711, 4.3776], [1.7711, -1.7711, 4.3776], [1.7711, 1.7711, -4.3776]], "fractional_sites": [["Sc", 0.0, 0.0, 0.0], ["Au", 0.3368, 0.3368, 0.0], ["Au", 0.6632, 0.6632, 0.0]]}, "notes_on_the_results": {"doubts": ["The mean Hall coefficient's sign depends on the scattering: r²SCAN's for equal paths is the opposite of that for equal times and the phonons' own scattering in r²SCAN, PBEsol and RPBE, and so may be wrong."]}, "run_times": ["r²SCAN relaxation of the crystal, with a search for lower electronic states, in our DFT code (3 atoms): 473 s on 32 vCPUs (Intel Xeon).", "r²SCAN Fermi sheets at 295 K, with their orbits in a magnetic field, in our DFT code (3 atoms): 26 s on 16 vCPUs (AMD EPYC 9R45).", "r²SCAN Fermi sheets at 0 K, with their orbits in a magnetic field, in our DFT code, 2 runs (3 atoms): 24 to 46 s each on 16 vCPUs (Intel Xeon).", "PBEsol Fermi sheets at 295 K, with their orbits in a magnetic field, in our DFT code (3 atoms): 117 s on 16 vCPUs (Intel Xeon).", "LAK Fermi sheets at 295 K, with their orbits in a magnetic field, in our DFT code (3 atoms): 59 s on 16 vCPUs (AMD EPYC 9755).", "HSE06 Fermi sheets at 295 K, with their orbits in a magnetic field, in our DFT code (3 atoms): 136 s on 16 vCPUs (Intel Xeon).", "r²SCAN with spin–orbit coupling Fermi sheets at 295 K, with their orbits in a magnetic field, in our DFT code (3 atoms): 62 s on 16 vCPUs (AMD EPYC).", "r²SCAN phonons and their Hall coefficient, in our DFT code (3 atoms): 776 s on 32 vCPUs (AMD EPYC).", "PBEsol relaxation of the crystal, with a search for lower electronic states, in our DFT code (3 atoms): 261 s on 32 vCPUs (Intel Xeon).", "PBEsol phonons and their Hall coefficient, in our DFT code (3 atoms): 925 s on 32 vCPUs (Intel Xeon).", "RPBE relaxation of the crystal, with a search for lower electronic states, in our DFT code (3 atoms): 164 s on 32 vCPUs (AMD EPYC 9755).", "RPBE phonons and their Hall coefficient, in our DFT code (3 atoms): 697 s on 32 vCPUs (Intel Xeon)."]}